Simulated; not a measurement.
{"formula": "Zn2PtBr8", "space_group": "C2/m", "property": "effective masses", "method": {"name": "r²SCAN+rVV10 without spin–orbit coupling or phonons, as the bare bands' conductivity masses, averaged over each edge's carriers at 300 K", "program": "The DFT code and BoltzTraP2 26.3.1"}, "notes": ["A carrier's mass is the harmonic mean over directions.", "The distance to the next band is the least at one k-point, among the states within 0.1 eV of the edge.", "Spin–orbit coupling on its heavy atoms can change the masses markedly.", "Coordinates of k are in the reciprocal axes of the conventional cell.", "The remaining notes are on the crystal's structure and ground state.", "In our tests on compounds of Rh, Ir, Pd, Pt or Au with oxygen or a halogen, the gap in r²SCAN+rVV10 was typically 30 to 50% narrower than HSE06's, which may itself be too wide.", "With spin–orbit coupling a gap in r²SCAN+rVV10 is usually too narrow, so it needn't be nearer the real one than the gap without."], "caution": "Some of these results are doubtful; see the notes after them.", "structure": {"cell": {"a": 13.454, "b": 7.391, "c": 6.334, "beta": 91.14}, "sites": [["Zn", "4i", 0.1636, 0, 0.4372], ["Pt", "2a", 0, 0, 0], ["Br", "4i", 0.1636, 0, 0.8217], ["Br", "4i", 0.3326, 0, 0.3703], ["Br", "8j", 0.0682, 0.2355, 0.2453]], "relaxed_in": "r²SCAN+rVV10", "starting_structure": "a calculated one from the Alexandria database"}, "values": {"electron_mass_mₑ": 9.4, "electron_masses_by_direction_mₑ": {"normal to the bc plane": 5.8, "along b": 11, "along c": 18}, "electron_density_of_states_mass_mₑ": 11, "effective_density_of_conduction_states_at_300_K_per_cm3": 8.7e+20, "conduction_bottom_at": "zone-boundary point k = (1, 0, 0)", "distance_to_the_next_conduction_band_eV": 0.1, "hole_mass_mₑ": 1.7, "hole_masses_by_direction_mₑ": {"along b": 0.83, "at 32° from the normal to the ab plane": 2.8, "at 7° from [10−1]": 4.9}, "hole_density_of_states_mass_mₑ": 3.1, "effective_density_of_valence_states_at_300_K_per_cm3": 1.4e+20, "valence_top_at": "near k = (0.13, 0, 0.12)", "distance_to_the_next_valence_band_eV": 0.0}, "ground_state": {"method": "r²SCAN+rVV10", "program": "dft", "energy_above_hull_meV_per_atom": 30, "magnetic_order": "none"}, "notes_on_the_results": {"notes": ["HSE06 puts the valence top at Γ, so the holes' masses may differ from these."], "on_the_method": {"known_error": "We have no test on bands as narrow as its electrons', whose masses depend strongly on the functional, and whose real carriers often hop as small polarons, while in our tests the holes' masses of nine semiconductors were 13% off HSE06's."}}, "run_times": {"this_property": ["r²SCAN+rVV10 single point with band energies, 6 runs (11 atoms, 30 k-points): from 5 s (bands at 57 k-points) to 27 s (bands at 292 k-points) on 16 vCPUs, summing to 1.8 min.", "r²SCAN+rVV10 single point with band energies (11 atoms, 30 k-points, bands at 1 k-point): 9 s on 4 vCPUs (Intel Xeon).", "BoltzTraP2, band interpolation and Boltzmann transport (11 atoms, 8 bands, 749 irreducible k-points): 28 s on 4 vCPUs (Intel Xeon).", "Together these used 31 vCPU-minutes."]}}